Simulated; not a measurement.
{"material": "Ag(111) on LaScO₃(001) (orthorhombic perovskite structure)", "family": "metal films on oxides and halides", "design": {"metal": "Ag(111)", "substrate": "LaScO3(001)"}, "interface": "Ag(111) on LaScO₃(001) (orthorhombic perovskite structure)", "metal_structure": "fcc", "model": "A clean film on a clean face, at 0 K. It is strained to a common cell with at least six of its atoms to a layer, and never to a smaller one or a multiple of that, even where the two lattices match, so it usually meets the face at many different sites. The work of adhesion is the work to part them, or twice the metal's surface energy if that is less. The contact angle follows from it by the Young–Dupré equation.", "method": "r²SCAN+rVV10 with PAW at 450 eV, in the DFT code. The learned potential PET-MAD searched for the face's reconstruction and the film's placing, and DFT relaxed the lowest that it found, with the ceramic's lower half held and the film's outer layers rigid. There is no dipole correction. Each material's crystal and surface energy, and an insulator's band edges, were calculated once beforehand, and aren't among this design's timed runs.", "check_against_measurements": {"summary": "The work of adhesion was compared with published wetting, mostly read at second hand (Harding 1970, Ogino 1973, Li 1992, Gladkikh 2015, and others). Nearly all is of liquid drops, whose works were divided by 0.78, the median ratio of the liquids' measured tensions to the calculated surface energies. On 46 pairs, changes were 0.73 J/m² off, against 0.84 for predicting none, but changes of substrate alone were no better than predicting none, and Fe, Co and Ni on silica came out about 1 J/m² too low. So the least change is supported only for a change of metal. A single contact angle, fitted to all pairs, does better, at 0.60. Pairs that reacted in the laboratory were left out, though some are allowed here, such as Ti on MgO. The angle was not scored, and the height and the barrier are unchecked. Three pairs that were found later, on Y₂O₃ and BaTiO₃, were missed by 0.4 to 0.6 J/m², and leave those figures nearly as they are. Only 16 of the listed crystals were compared, so the rest are unchecked, as are films of Sb, Bi and compounds.", "properties": {"work of adhesion": {"bar": "missed, with an error in a change of 0.73 J/m² where at most 0.45 was allowed, and 73% of signs right where 80% were needed", "least_change_taken_as_resolved": "0.8 J/m²"}}, "failed": {"a work of adhesion's change between two substrates": "an error in a change of 0.68 J/m², against a bar of 0.45 and 0.60 for predicting no change"}}, "work_of_adhesion_J_per_m2": 0.83, "work_to_part_J_per_m2": 0.83, "work_to_part_before_sides_relax_J_per_m2": 0.91, "work_to_part_by_PET_MAD_J_per_m2": 0.52, "given_back_as_sides_relax_J_per_m2": {"film": 0.02, "ceramic": 0.05}, "contact_angle_degrees": 109, "metal_surface_energy_J_per_m2": 1.24, "ceramic_surface_energy_mean_of_both_faces_J_per_m2": 1.52, "first_layer_above_highest_ceramic_atom_angstrom": 2.26, "first_layer_to_nearest_ceramic_atom": {"Ag–O": {"least_angstrom": 2.29, "mean_angstrom": 2.94, "film_atoms": 20, "film_atoms_near_the_least": 6, "near_means_within_angstrom": 0.35}, "Ag–La": {"least_angstrom": 3.17, "mean_angstrom": 3.67, "film_atoms": 20, "film_atoms_near_the_least": 8, "near_means_within_angstrom": 0.35}, "Ag–Sc": {"least_angstrom": 3.27, "mean_angstrom": 3.77, "film_atoms": 20, "film_atoms_near_the_least": 6, "near_means_within_angstrom": 0.35}}, "in_the_top_angstrom_of_a_cell_of_the_bare_face": "3 O, 2 La and 2 Sc", "area_angstrom2": 139.9, "film_principal_strains": [-0.0041, -0.0237], "angle_as_laid_between_film_shortest_in_plane_bond_and_face_shortest_repeat_degrees": 25.0, "k_mesh": [3, 2, 1], "electron_barrier_with_HSE06_edges_eV": 2.78, "ceramic_HSE06_gap_on_its_mesh_eV": 5.86, "barrier_range_over_the_middle_atoms_eV": 0.36, "barrier_definition": "The bulk's HSE06 conduction edge, lined up on the electrostatic potential at the slab's middle atoms, less the slab's r²SCAN+rVV10 Fermi level. The range is the span of those atoms' line-ups. That span is between single sites of a thin, relaxed slab, and isn't the mean's error. In 173 test designs the innermost atoms alone moved the mean by at most about 0.25 eV.", "bulk_HSE06_and_r2SCAN_edges_seconds_on_16_CPUs": 309, "crystals": ["LaScO₃ is indexed in Pnma, with a = 5.776 Å, b = 8.071 Å, c = 5.665 Å, as DFT relaxed it. It started from the Crystallography Open Database's entry 1532823, which PET-MAD relaxed first."], "structure_relaxed_by_PET_MAD": {"cell_angstrom": [[5.776, 8.071, 0.0], [-11.551, 8.071, 0.0], [0.0, 0.0, 30.778]], "elements": ["O", "O", "O", "O", "O", "O", "O", "O", "O", "La", "La", "La", "Sc", "Sc", "Sc", "Sc", "Sc", "Sc", "La", "La", "La", "O", "O", "O", "O", "O", "O", "O", "O", "O", "O", "O", "O", "O", "O", "O", "O", "O", "O", "La", "La", "La", "Sc", "Sc", "Sc", "Sc", "Sc", "Sc", "La", "La", "La", "O", "O", "O", "O", "O", "O", "O", "O", "O", "O", "O", "O", "O", "O", "O", "O", "O", "O", "La", "La", "La", "Sc", "Sc", "Sc", "Sc", "Sc", "Sc", "La", "La", "La", "O", "O", "O", "O", "O", "O", "O", "O", "O", "O", "O", "O", "O", "O", "O", "O", "O", "O", "La", "La", "La", "Sc", "Sc", "Sc", "Sc", "Sc", "Sc", "La", "La", "La", "O", "O", "O", "O", "O", "O", "O", "O", "O", "Ag", "Ag", "Ag", "Ag", "Ag", "Ag", "Ag", "Ag", "Ag", "Ag", "Ag", "Ag", "Ag", "Ag", "Ag", "Ag", "Ag", "Ag", "Ag", "Ag", "Ag", "Ag", "Ag", "Ag", "Ag", "Ag", "Ag", "Ag", "Ag", "Ag", "Ag", "Ag", "Ag", "Ag", "Ag", "Ag", "Ag", "Ag", "Ag", "Ag", "Ag", "Ag", "Ag", "Ag", "Ag", "Ag", "Ag", "Ag", "Ag", "Ag", "Ag", "Ag", "Ag", "Ag", "Ag", "Ag", "Ag", "Ag", "Ag", "Ag", "Ag", "Ag", "Ag", "Ag", "Ag", "Ag", "Ag", "Ag", "Ag", "Ag", "Ag", "Ag", "Ag", "Ag", "Ag", "Ag", "Ag", "Ag", "Ag", "Ag"], "positions_angstrom": [[-2.062, 12.186, 5.5], [-7.838, 12.186, 5.5], [-2.062, 4.114, 5.5], [-7.838, 8.003, 5.502], [3.713, 8.003, 5.502], [-2.063, 8.003, 5.502], [0.271, 10.094, 5.806], [-5.505, 10.094, 5.806], [0.271, 2.022, 5.806], [-3.078, 14.129, 6.321], [2.697, 6.058, 6.321], [-3.078, 6.058, 6.321], [-6.022, 8.155, 6.372], [5.529, 8.155, 6.372], [-0.246, 8.155, 6.372], [-6.022, 12.032, 6.371], [-0.246, 3.96, 6.371], [-0.246, 12.032, 6.371], [-3.091, 10.094, 6.149], [-8.867, 10.094, 6.149], [2.684, 10.094, 6.149], [-5.626, 14.13, 6.53], [0.149, 6.058, 6.53], [-5.626, 6.058, 6.53], [-4.145, 11.828, 7.514], [1.631, 3.757, 7.514], [-4.145, 3.757, 7.514], [-4.145, 8.366, 7.516], [-9.921, 8.366, 7.516], [1.63, 8.366, 7.516], [-1.11, 11.755, 8.126], [-6.886, 11.755, 8.126], [-1.11, 3.684, 8.126], [-1.109, 8.428, 8.128], [-6.885, 8.428, 8.128], [4.666, 8.428, 8.128], [-8.427, 6.056, 8.607], [3.124, 6.056, 8.607], [-2.651, 6.056, 8.607], [-5.522, 10.093, 9.157], [0.253, 2.021, 9.157], [0.253, 10.093, 9.157], [-2.899, 8.07, 9.166], [-8.675, 8.07, 9.166], [2.876, 8.07, 9.166], [-2.899, 12.114, 9.165], [2.877, 4.042, 9.165], [-2.899, 4.042, 9.165], [-5.967, 6.056, 9.18], [-5.967, 14.127, 9.18], [-0.192, 6.056, 9.18], [-3.073, 10.092, 9.693], [-8.848, 10.092, 9.693], [2.703, 10.092, 9.693], [-4.596, 12.525, 10.339], [1.18, 4.453, 10.339], [-4.596, 4.453, 10.339], [-10.372, 7.654, 10.339], [1.18, 7.654, 10.339], [-4.596, 7.654, 10.339], [-1.699, 12.546, 10.86], [-7.477, 12.542, 10.866], [-1.707, 4.463, 10.869], [-7.475, 7.642, 10.867], [4.074, 7.644, 10.864], [-1.697, 7.636, 10.856], [-0.212, 10.097, 11.493], [-5.988, 10.095, 11.496], [-0.2, 2.023, 11.495], [-3.119, 14.13, 11.982], [2.657, 6.06, 11.977], [-3.115, 6.067, 11.98], [-5.788, 8.076, 12.043], [5.763, 8.073, 12.041], [-0.011, 8.073, 12.031], [-5.79, 12.113, 12.042], [-0.014, 4.044, 12.04], [-0.012, 12.122, 12.036], [-2.632, 10.103, 12.038], [-8.411, 10.098, 12.048], [-2.625, 2.031, 12.039], [-5.557, 14.13, 12.594], [0.221, 6.06, 12.587], [-5.542, 6.063, 12.601], [-3.966, 11.796, 13.048], [1.811, 3.73, 13.042], [-3.991, 3.682, 13.08], [-3.951, 8.398, 13.026], [-9.735, 8.385, 13.038], [1.819, 8.407, 13.039], [-1.198, 11.817, 13.732], [-6.974, 11.798, 13.754], [-1.208, 3.712, 13.741], [-1.196, 8.389, 13.725], [-6.97, 8.393, 13.76], [4.585, 8.407, 13.749], [-8.5, 6.058, 14.549], [3.064, 6.071, 14.547], [-2.74, 6.058, 14.531], [-6.034, 10.099, 15.171], [-0.229, 2.034, 15.16], [-0.212, 10.114, 15.092], [-3.091, 8.148, 14.793], [-8.89, 8.125, 14.804], [2.682, 8.138, 14.802], [-3.101, 12.055, 14.808], [2.655, 4.003, 14.808], [-3.109, 3.988, 14.824], [-6.017, 6.069, 14.893], [-6.022, 14.118, 14.885], [-0.267, 6.08, 14.877], [-2.661, 10.1, 15.305], [-8.527, 10.102, 15.31], [-2.678, 2.02, 15.374], [-4.888, 12.202, 15.752], [0.868, 4.202, 15.727], [-4.897, 4.173, 15.758], [-10.677, 7.944, 15.738], [0.87, 7.981, 15.681], [-4.872, 7.999, 15.715], [1.603, 16.303, 18.003], [-1.267, 12.296, 18.055], [-3.851, 11.079, 18.074], [-0.692, 17.926, 18.308], [-1.012, 15.12, 18.113], [-3.536, 13.922, 18.015], [-6.16, 12.675, 18.037], [-2.936, 19.561, 18.126], [-3.26, 16.766, 18.102], [-5.856, 15.556, 18.028], [-8.401, 14.326, 17.989], [-5.244, 21.147, 18.045], [-5.568, 18.361, 18.329], [-8.149, 17.176, 18.068], [-10.757, 15.93, 17.999], [3.949, 14.708, 18.056], [-7.836, 19.989, 18.102], [1.069, 10.694, 18.188], [-1.564, 9.455, 18.136], [1.369, 13.475, 18.047], [3.271, 16.217, 20.496], [0.392, 12.207, 20.527], [-2.198, 10.987, 20.515], [1.006, 17.84, 20.523], [0.688, 15.017, 20.465], [-1.921, 13.799, 20.517], [-4.507, 12.606, 20.477], [-1.322, 19.489, 20.571], [-1.634, 16.611, 20.587], [-4.233, 15.419, 20.478], [-6.81, 14.222, 20.462], [-3.641, 21.095, 20.485], [-3.908, 18.255, 20.567], [-6.547, 17.018, 20.566], [-9.142, 15.828, 20.447], [-5.942, 22.7, 20.446], [-6.24, 19.9, 20.574], [-8.836, 18.654, 20.525], [0.109, 9.357, 20.508], [2.985, 13.408, 20.504], [-0.854, 8.06, 22.925], [2.034, 12.096, 22.925], [-0.565, 10.885, 22.925], [-3.164, 9.674, 22.925], [2.323, 14.921, 22.925], [-0.276, 13.71, 22.925], [-2.875, 12.5, 22.925], [-5.474, 11.289, 22.925], [0.013, 16.535, 22.925], [-2.586, 15.324, 22.925], [-5.186, 14.114, 22.925], [-7.785, 12.903, 22.925], [-2.298, 18.15, 22.925], [-4.897, 16.939, 22.925], [-7.496, 15.728, 22.925], [-10.095, 14.517, 22.925], [-4.608, 19.764, 22.925], [-7.207, 18.553, 22.925], [-9.806, 17.342, 22.925], [-6.918, 21.378, 22.925], [1.649, 16.401, 25.278], [-1.239, 12.365, 25.278], [-3.838, 11.154, 25.278], [-0.661, 18.015, 25.278], [-0.95, 15.19, 25.278], [-3.549, 13.979, 25.278], [-6.148, 12.768, 25.278], [-2.972, 19.629, 25.278], [-3.26, 16.804, 25.278], [-5.859, 15.594, 25.278], [-8.458, 14.383, 25.278], [-5.282, 21.243, 25.278], [-5.571, 18.418, 25.278], [-8.17, 17.208, 25.278], [-10.769, 15.997, 25.278], [3.959, 14.786, 25.278], [-7.881, 20.033, 25.278], [1.072, 10.751, 25.278], [-1.528, 9.54, 25.278], [1.36, 13.576, 25.278]]}, "structure_relaxed_by_DFT": {"cell_angstrom": [[5.776, 8.071, 0.0], [-11.551, 8.071, 0.0], [0.0, 0.0, 30.778]], "elements": ["O", "O", "O", "O", "O", "O", "O", "O", "O", "La", "La", "La", "Sc", "Sc", "Sc", "Sc", "Sc", "Sc", "La", "La", "La", "O", "O", "O", "O", "O", "O", "O", "O", "O", "O", "O", "O", "O", "O", "O", "O", "O", "O", "La", "La", "La", "Sc", "Sc", "Sc", "Sc", "Sc", "Sc", "La", "La", "La", "O", "O", "O", "O", "O", "O", "O", "O", "O", "O", "O", "O", "O", "O", "O", "O", "O", "O", "La", "La", "La", "Sc", "Sc", "Sc", "Sc", "Sc", "Sc", "La", "La", "La", "O", "O", "O", "O", "O", "O", "O", "O", "O", "O", "O", "O", "O", "O", "O", "O", "O", "O", "La", "La", "La", "Sc", "Sc", "Sc", "Sc", "Sc", "Sc", "La", "La", "La", "O", "O", "O", "O", "O", "O", "O", "O", "O", "Ag", "Ag", "Ag", "Ag", "Ag", "Ag", "Ag", "Ag", "Ag", "Ag", "Ag", "Ag", "Ag", "Ag", "Ag", "Ag", "Ag", "Ag", "Ag", "Ag", "Ag", "Ag", "Ag", "Ag", "Ag", "Ag", "Ag", "Ag", "Ag", "Ag", "Ag", "Ag", "Ag", "Ag", "Ag", "Ag", "Ag", "Ag", "Ag", "Ag", "Ag", "Ag", "Ag", "Ag", "Ag", "Ag", "Ag", "Ag", "Ag", "Ag", "Ag", "Ag", "Ag", "Ag", "Ag", "Ag", "Ag", "Ag", "Ag", "Ag", "Ag", "Ag", "Ag", "Ag", "Ag", "Ag", "Ag", "Ag", "Ag", "Ag", "Ag", "Ag", "Ag", "Ag", "Ag", "Ag", "Ag", "Ag", "Ag", "Ag"], "positions_angstrom": [[-2.062, 12.186, 5.5], [-7.838, 12.186, 5.5], [-2.062, 4.114, 5.5], [-7.838, 8.003, 5.502], [3.713, 8.003, 5.502], [-2.063, 8.003, 5.502], [0.271, 10.094, 5.806], [-5.505, 10.094, 5.806], [0.271, 2.022, 5.806], [-3.078, 14.129, 6.321], [2.697, 6.058, 6.321], [-3.078, 6.058, 6.321], [-6.022, 8.155, 6.372], [5.529, 8.155, 6.372], [-0.246, 8.155, 6.372], [-6.022, 12.032, 6.371], [-0.246, 3.96, 6.371], [-0.246, 12.032, 6.371], [-3.091, 10.094, 6.149], [-8.867, 10.094, 6.149], [2.684, 10.094, 6.149], [-5.626, 14.13, 6.53], [0.149, 6.058, 6.53], [-5.626, 6.058, 6.53], [-4.145, 11.828, 7.514], [1.631, 3.757, 7.514], [-4.145, 3.757, 7.514], [-4.145, 8.366, 7.516], [-9.921, 8.366, 7.516], [1.63, 8.366, 7.516], [-1.11, 11.755, 8.126], [-6.886, 11.755, 8.126], [-1.11, 3.684, 8.126], [-1.109, 8.428, 8.128], [-6.885, 8.428, 8.128], [4.666, 8.428, 8.128], [-8.427, 6.056, 8.607], [3.124, 6.056, 8.607], [-2.651, 6.056, 8.607], [-5.522, 10.093, 9.157], [0.253, 2.021, 9.157], [0.253, 10.093, 9.157], [-2.899, 8.07, 9.166], [-8.675, 8.07, 9.166], [2.876, 8.07, 9.166], [-2.899, 12.114, 9.165], [2.877, 4.042, 9.165], [-2.899, 4.042, 9.165], [-5.967, 6.056, 9.18], [-5.967, 14.127, 9.18], [-0.192, 6.056, 9.18], [-3.073, 10.092, 9.693], [-8.848, 10.092, 9.693], [2.703, 10.092, 9.693], [-4.596, 12.525, 10.339], [1.18, 4.453, 10.339], [-4.596, 4.453, 10.339], [-10.372, 7.654, 10.339], [1.18, 7.654, 10.339], [-4.596, 7.654, 10.339], [-1.701, 12.547, 10.854], [-7.479, 12.544, 10.857], [-1.707, 4.472, 10.858], [-7.476, 7.637, 10.859], [4.072, 7.643, 10.854], [-1.701, 7.64, 10.851], [-0.2, 10.098, 11.517], [-5.973, 10.091, 11.515], [-0.18, 2.024, 11.509], [-3.102, 14.126, 12.006], [2.676, 6.059, 11.996], [-3.092, 6.067, 12.006], [-5.787, 8.07, 12.031], [5.762, 8.07, 12.024], [-0.01, 8.071, 12.019], [-5.79, 12.113, 12.028], [-0.013, 4.048, 12.027], [-0.01, 12.125, 12.026], [-2.652, 10.1, 12.056], [-8.431, 10.091, 12.068], [-2.639, 2.029, 12.062], [-5.582, 14.127, 12.567], [0.199, 6.06, 12.57], [-5.555, 6.059, 12.584], [-3.995, 11.779, 13.082], [1.785, 3.718, 13.06], [-4.024, 3.66, 13.121], [-3.984, 8.416, 13.061], [-9.769, 8.397, 13.063], [1.782, 8.431, 13.073], [-1.221, 11.851, 13.714], [-6.993, 11.825, 13.728], [-1.238, 3.732, 13.71], [-1.223, 8.364, 13.698], [-6.999, 8.358, 13.728], [4.55, 8.398, 13.704], [-8.546, 6.052, 14.534], [3.041, 6.071, 14.527], [-2.763, 6.058, 14.527], [-6.01, 10.095, 15.09], [-0.18, 2.026, 15.073], [-0.159, 10.112, 14.999], [-3.084, 8.142, 14.814], [-8.891, 8.113, 14.819], [2.695, 8.129, 14.816], [-3.091, 12.056, 14.833], [2.661, 4.009, 14.816], [-3.093, 3.989, 14.848], [-6.01, 6.066, 14.868], [-6.006, 14.103, 14.852], [-0.259, 6.082, 14.855], [-2.642, 10.098, 15.299], [-8.538, 10.099, 15.258], [-2.673, 2.015, 15.366], [-4.901, 12.186, 15.763], [0.852, 4.194, 15.71], [-4.898, 4.17, 15.771], [-10.708, 7.95, 15.72], [0.861, 7.992, 15.673], [-4.89, 8.006, 15.713], [1.615, 16.279, 17.959], [-1.26, 12.274, 18.036], [-3.84, 11.054, 18.014], [-0.675, 17.906, 18.223], [-0.998, 15.091, 18.07], [-3.526, 13.897, 18.013], [-6.141, 12.667, 17.994], [-2.917, 19.542, 18.041], [-3.237, 16.74, 18.037], [-5.836, 15.546, 17.972], [-8.405, 14.312, 17.958], [-5.238, 21.12, 17.99], [-5.548, 18.343, 18.24], [-8.143, 17.159, 17.97], [-10.756, 15.914, 17.958], [3.95, 14.686, 18.006], [-7.837, 19.964, 18.07], [1.069, 10.665, 18.114], [-1.559, 9.436, 18.048], [1.373, 13.447, 17.994], [3.278, 16.199, 20.386], [0.402, 12.188, 20.424], [-2.193, 10.965, 20.405], [1.016, 17.822, 20.412], [0.696, 14.997, 20.373], [-1.911, 13.781, 20.431], [-4.502, 12.586, 20.388], [-1.314, 19.474, 20.449], [-1.626, 16.598, 20.469], [-4.226, 15.408, 20.387], [-6.797, 14.208, 20.367], [-3.636, 21.073, 20.383], [-3.895, 18.24, 20.444], [-6.544, 17.006, 20.439], [-9.134, 15.815, 20.351], [-5.932, 22.678, 20.351], [-6.23, 19.882, 20.46], [-8.829, 18.634, 20.412], [0.114, 9.342, 20.397], [2.989, 13.389, 20.409], [-0.84, 8.053, 22.769], [2.048, 12.089, 22.769], [-0.552, 10.878, 22.769], [-3.151, 9.668, 22.769], [2.336, 14.914, 22.769], [-0.263, 13.703, 22.769], [-2.862, 12.493, 22.769], [-5.461, 11.282, 22.769], [0.026, 16.528, 22.769], [-2.573, 15.318, 22.769], [-5.172, 14.107, 22.769], [-7.771, 12.896, 22.769], [-2.284, 18.143, 22.769], [-4.883, 16.932, 22.769], [-7.482, 15.721, 22.769], [-10.082, 14.51, 22.769], [-4.594, 19.757, 22.769], [-7.194, 18.546, 22.769], [-9.793, 17.336, 22.769], [-6.905, 21.371, 22.769], [1.662, 16.394, 25.122], [-1.225, 12.358, 25.122], [-3.824, 11.147, 25.122], [-0.648, 18.008, 25.122], [-0.936, 15.183, 25.122], [-3.536, 13.972, 25.122], [-6.135, 12.762, 25.122], [-2.958, 19.622, 25.122], [-3.247, 16.797, 25.122], [-5.846, 15.587, 25.122], [-8.445, 14.376, 25.122], [-5.268, 21.237, 25.122], [-5.557, 18.412, 25.122], [-8.156, 17.201, 25.122], [-10.755, 15.99, 25.122], [3.973, 14.78, 25.122], [-7.867, 20.026, 25.122], [1.085, 10.744, 25.122], [-1.514, 9.533, 25.122], [1.374, 13.569, 25.122]]}, "run_times": ["search of a film's placings with PET-MAD (200 atoms): 88 s on 16 vCPUs (AMD EPYC).", "r²SCAN+rVV10 relaxation of a slab, 5 runs (80 to 200 atoms): 94 to 1,056 s each on 16 vCPUs (AMD EPYC).", "r²SCAN+rVV10 levels of a slab (200 atoms): 325 s on 16 vCPUs (AMD EPYC)."]}